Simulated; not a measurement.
{"material": "amorphous Si₀.₇Sr₀.₃O₁.₇ on InAs", "family": "amorphous insulators on silicon, germanium and other cubic channels", "design": {"channel": "InAs", "host": "Si", "guest": "Sr", "share": 0.3, "nitrogen": 0}, "what": "one periodic stack of amorphous Si₀.₇Sr₀.₃O₁.₇ and InAs(001), with two interfaces", "formula": "In48Sr18As40O114Si42", "method": "A stack is periodic, with two abrupt interfaces on InAs(001), and has no native oxide, interlayer, hydrogen or fixed charge. Both of the channel's faces end in In. The insulator has just enough extra anions to take the electrons of the faces' cut bonds. The insulator was melted and quenched between the faces by the learned potential PET-MAD, with every mass set to 25 u, under restraints that keep the channel whole, its back bonds free of anions, the anions apart and the film unpolarised. Then r²SCAN relaxed it for up to about eight steps at one k-point, with the channel's inner planes held, and lined up the two sides by the potentials at their atoms. The insulator's edges are medians over 6 cells of the glass alone, which PET-MAD quenched and r²SCAN relaxed. They are from PBE0 with 1/ε∞ of exact exchange, in one snapshot of PET-MAD's zero-point and 300 K vibrations. The channel's edges are HSE06's at r²SCAN's lattice, with the valence edge raised as spin–orbit coupling raises r²SCAN's. The code is our DFT code, but for the channel's lattice and spin–orbit shift and the glass's ε∞, which are VASP's.", "check_against_measurements": {"summary": "This method failed its check, against internal photoemission from one group on 12 channels and photoemission from seven groups on silicon. Between channels, a change in the insulator's conduction edge over the channel's valence edge was 0.68 eV off (root mean square), where 0.5 was allowed and predicting no change gives 0.70. A change of insulator was 0.69 eV off for electrons, against 0.64, and 0.87 for holes, against 0.92. Without silica, both were about twice as far off as predicting no change. Against internal photoemission, the conduction edges of insulators other than silica lay 0.5 eV too low on silicon, on average, and 0.5 eV too high on germanium. Barriers for holes were 0.7 eV too high on average, and Al₂O₃'s and HfO₂'s on silicon 0.9 to 2.3 eV too high. Nine of the alloy channels weren't compared, SiGe among them. The channel's gap, which the barrier for electrons subtracts, is unchecked, as are the density, the permittivity and the bonds.", "properties": {}}, "caveats": ["The potential feels no long-range field, and it sets where the ions near the interface end up, and so the interface's dipole. Melting eight pairs again in r²SCAN moved their mean barriers by up to 0.7 eV, and the standard errors leave that out.", "A stack has a gap if r²SCAN gives it over 0.3 eV at its one k-point. The others are averaged in, and the mean is unsound if they are the majority.", "By our own rule, a cell is partly crystallised if its cations' strongest Bragg peak is over half a perfect crystal's. Glassy ones have 0.15 to 0.4 of it, and some lie between.", "The hybrid's gaps of these glasses can miss those of real films by about 2 eV either way. Silica's is 9.9 eV against a measured 8.9 (Afanas'ev and Stesmans, 2000)."], "this_stack": {"electron_barrier_ev": 4.697, "hole_barrier_ev": 2.99, "r2scan_gap_at_one_k_point_ev": 1.251}, "mean_of_all_stacks": {"electron_barrier_ev": 4.005, "hole_barrier_ev": 3.683, "percent_with_a_gap": 100.0}, "partly_crystallised": false, "strongest_bragg_peak_of_the_cations": 0.12, "mean_atom_of_the_channel_faces": {"bonds_to_insulator_anions": 2.25, "bonds_to_insulator_cations": 0.0, "bonds_along_the_face": 0.0, "share_with_under_four_bonds": 0.0}, "largest_force_left_ev_angstrom": 0.108, "quench_ps": 13.8, "structure_from_learned_potential": {"lattice_angstrom": [[12.219, 0.0, 0.0], [0.0, 12.219, 0.0], [0.0, 0.0, 35.499]], "sites_fractional": [["In", 0.0234, 0.0108, 0.4268], ["In", 0.2351, 0.2091, 0.434], ["In", 0.0258, 0.5121, 0.4303], ["In", 0.2528, 0.8151, 0.4349], ["In", 0.5108, 0.99, 0.4332], ["In", 0.6918, 0.2193, 0.4223], ["In", 0.4596, 0.5051, 0.4341], ["In", 0.7895, 0.7985, 0.421], ["As", 0.1353, 0.3687, 0.3911], ["As", 0.3807, 0.121, 0.3886], ["As", 0.1264, 0.8826, 0.3801], ["As", 0.3549, 0.643, 0.3915], ["As", 0.6094, 0.3932, 0.3891], ["As", 0.8678, 0.1289, 0.388], ["As", 0.6282, 0.8823, 0.3831], ["As", 0.8806, 0.6248, 0.3892], ["In", 0.9985, 0.252, 0.3462], ["In", 0.2586, 0.0088, 0.3421], ["In", 0.0007, 0.748, 0.3426], ["In", 0.2518, 0.5026, 0.3458], ["In", 0.4962, 0.2533, 0.345], ["In", 0.7562, 0.0074, 0.342], ["In", 0.497, 0.7443, 0.3455], ["In", 0.748, 0.4992, 0.3444], ["As", 0.125, 0.125, 0.3012], ["As", 0.375, 0.375, 0.3012], ["As", 0.125, 0.625, 0.3012], ["As", 0.375, 0.875, 0.3012], ["As", 0.625, 0.125, 0.3012], ["As", 0.875, 0.375, 0.3012], ["As", 0.625, 0.625, 0.3012], ["As", 0.875, 0.875, 0.3012], ["In", 0.0, 0.0, 0.2581], ["In", 0.25, 0.25, 0.2581], ["In", 0.0, 0.5, 0.2581], ["In", 0.25, 0.75, 0.2581], ["In", 0.5, 0.0, 0.2581], ["In", 0.75, 0.25, 0.2581], ["In", 0.5, 0.5, 0.2581], ["In", 0.75, 0.75, 0.2581], ["As", 0.125, 0.375, 0.2151], ["As", 0.375, 0.125, 0.2151], ["As", 0.125, 0.875, 0.2151], ["As", 0.375, 0.625, 0.2151], ["As", 0.625, 0.375, 0.2151], ["As", 0.875, 0.125, 0.2151], ["As", 0.625, 0.875, 0.2151], ["As", 0.875, 0.625, 0.2151], ["In", 0.0, 0.25, 0.1721], ["In", 0.25, 0.0, 0.1721], ["In", 0.0, 0.75, 0.1721], ["In", 0.25, 0.5, 0.1721], ["In", 0.5, 0.25, 0.1721], ["In", 0.75, 0.0, 0.1721], ["In", 0.5, 0.75, 0.1721], ["In", 0.75, 0.5, 0.1721], ["As", 0.125, 0.125, 0.1291], ["As", 0.375, 0.375, 0.1291], ["As", 0.125, 0.625, 0.1291], ["As", 0.375, 0.875, 0.1291], ["As", 0.625, 0.125, 0.1291], ["As", 0.875, 0.375, 0.1291], ["As", 0.625, 0.625, 0.1291], ["As", 0.875, 0.875, 0.1291], ["In", 0.0087, 0.9933, 0.0856], ["In", 0.2464, 0.2551, 0.0889], ["In", 0.9934, 0.5049, 0.0876], ["In", 0.2388, 0.7671, 0.0857], ["In", 0.5033, 0.0018, 0.0864], ["In", 0.7478, 0.2519, 0.0848], ["In", 0.4957, 0.5069, 0.0884], ["In", 0.7514, 0.7539, 0.0866], ["As", 0.1364, 0.3986, 0.0484], ["As", 0.3856, 0.145, 0.0472], ["As", 0.115, 0.8708, 0.0355], ["As", 0.3935, 0.6578, 0.048], ["As", 0.6032, 0.3745, 0.0452], ["As", 0.8989, 0.1384, 0.0455], ["As", 0.6431, 0.888, 0.0433], ["As", 0.8799, 0.6338, 0.042], ["In", 0.0422, 0.2541, 0.0064], ["In", 0.245, 0.0281, 0.0126], ["In", 0.0015, 0.6588, 0.981], ["In", 0.2581, 0.5449, 0.0105], ["In", 0.4338, 0.3136, 0.0017], ["In", 0.7725, 0.0187, 0.0041], ["In", 0.524, 0.7642, 0.0005], ["In", 0.7364, 0.5026, 0.0116], ["O", 0.8784, 0.5639, 0.836], ["Sr", 0.1788, 0.4342, 0.9295], ["O", 0.4736, 0.5776, 0.9357], ["O", 0.0691, 0.4063, 0.769], ["O", 0.8836, 0.3758, 0.7342], ["O", 0.6028, 0.7442, 0.529], ["O", 0.3696, 0.5534, 0.7991], ["O", 0.012, 0.3066, 0.9514], ["Sr", 0.3756, 0.1922, 0.5963], ["O", 0.8482, 0.104, 0.5773], ["O", 0.3402, 0.3803, 0.8553], ["Si", 0.9274, 0.37, 0.5964], ["Si", 0.2554, 0.2764, 0.8664], ["O", 0.1295, 0.8835, 0.8587], ["O", 0.4289, 0.847, 0.8299], ["O", 0.9734, 0.1535, 0.777], ["O", 0.3203, 0.4163, 0.524], ["Si", 0.8599, 0.969, 0.4955], ["O", 0.2826, 0.8962, 0.7631], ["Si", 0.0007, 0.8954, 0.8523], ["O", 0.6324, 0.6314, 0.9804], ["O", 0.8258, 0.0975, 0.4906], ["Si", 0.2303, 0.5289, 0.6182], ["Si", 0.2247, 0.9518, 0.7268], ["O", 0.2752, 0.8944, 0.6033], ["O", 0.6937, 0.2269, 0.9273], ["O", 0.636, 0.182, 0.5922], ["Si", 0.0034, 0.5318, 0.6608], ["O", 0.33, 0.0548, 0.9524], ["O", 0.6589, 0.449, 0.9441], ["Sr", 0.7572, 0.6967, 0.7244], ["O", 0.6632, 0.6325, 0.9048], ["Si", 0.5773, 0.4589, 0.7206], ["Sr", 0.975, 0.1063, 0.6283], ["Si", 0.4089, 0.4716, 0.83], ["O", 0.8346, 0.7078, 0.7814], ["Sr", 0.9873, 0.3896, 0.8271], ["Si", 0.9027, 0.11, 0.8131], ["O", 0.9388, 0.2715, 0.5102], ["O", 0.8006, 0.3165, 0.5995], ["O", 0.0672, 0.9364, 0.6066], ["O", 0.7918, 0.1092, 0.6608], ["Si", 0.6053, 0.5717, 0.9402], ["Si", 0.1526, 0.6728, 0.4965], ["O", 0.5435, 0.0243, 0.7044], ["Sr", 0.1885, 0.7679, 0.9125], ["O", 0.0677, 0.759, 0.5173], ["O", 0.7342, 0.2417, 0.5345], ["O", 0.4942, 0.3568, 0.6253], ["O", 0.1388, 0.0762, 0.9137], ["Si", 0.4224, 0.6524, 0.5901], ["O", 0.5464, 0.0597, 0.9347], ["O", 0.3233, 0.0141, 0.703], ["O", 0.9363, 0.4603, 0.6297], ["Si", 0.8174, 0.2279, 0.4989], ["O", 0.9256, 0.4414, 0.5561], ["Si", 0.894, 0.874, 0.9298], ["O", 0.3042, 0.1731, 0.8452], ["O", 0.7286, 0.7365, 0.471], ["O", 0.1704, 0.5783, 0.5279], ["O", 0.3182, 0.4141, 0.9807], ["O", 0.0953, 0.1385, 0.4548], ["O", 0.0541, 0.2461, 0.717], ["O", 0.5776, 0.9091, 0.4862], ["O", 0.3171, 0.4706, 0.6462], ["Sr", 0.5084, 0.2174, 0.8688], ["O", 0.595, 0.1231, 0.4557], ["O", 0.45, 0.6147, 0.547], ["O", 0.7464, 0.978, 0.7207], ["O", 0.1666, 0.6378, 0.9737], ["Sr", 0.6174, 0.2123, 0.661], ["O", 0.77, 0.3053, 0.4665], ["O", 0.1349, 0.3264, 0.8686], ["Si", 0.4092, 0.9048, 0.6047], ["O", 0.2016, 0.0997, 0.5852], ["O", 0.7601, 0.1953, 0.7265], ["O", 0.2929, 0.6358, 0.6002], ["O", 0.5716, 0.1969, 0.7952], ["O", 0.4349, 0.3646, 0.464], ["Si", 0.6008, 0.1689, 0.9548], ["O", 0.9891, 0.7898, 0.9438], ["Si", 0.4641, 0.8419, 0.8724], ["Si", 0.4387, 0.9822, 0.9383], ["O", 0.8535, 0.3966, 0.99], ["Sr", 0.087, 0.7831, 0.6509], ["Sr", 0.271, 0.9866, 0.8237], ["O", 0.4681, 0.5467, 0.864], ["O", 0.8645, 0.974, 0.9579], ["O", 0.1772, 0.9387, 0.5389], ["O", 0.7748, 0.0935, 0.8014], ["Si", 0.7645, 0.3258, 0.735], ["Sr", 0.9591, 0.1464, 0.9066], ["O", 0.4366, 0.1375, 0.6552], ["Sr", 0.7445, 0.5181, 0.47], ["O", 0.4081, 0.9461, 0.8952], ["O", 0.1222, 0.9081, 0.4668], ["O", 0.8807, 0.9199, 0.4531], ["Si", 0.4511, 0.4669, 0.6442], ["O", 0.652, 0.5298, 0.5302], ["Sr", 0.5996, 0.3798, 0.568], ["O", 0.1806, 0.1668, 0.9806], ["Si", 0.6988, 0.7546, 0.8889], ["O", 0.2029, 0.4443, 0.5843], ["O", 0.4644, 0.2611, 0.5325], ["O", 0.4996, 0.4902, 0.6854], ["Si", 0.9199, 0.4058, 0.9511], ["O", 0.2671, 0.7342, 0.4884], ["Si", 0.762, 0.1976, 0.5798], ["O", 0.4006, 0.7401, 0.8939], ["Si", 0.2037, 0.4562, 0.5388], ["Si", 0.4, 0.6068, 0.8978], ["Si", 0.1769, 0.9705, 0.5854], ["O", 0.9414, 0.4758, 0.482], ["O", 0.9616, 0.9924, 0.8239], ["O", 0.6579, 0.3716, 0.8739], ["O", 0.5911, 0.8297, 0.8854], ["Si", 0.4321, 0.0257, 0.6783], ["O", 0.684, 0.3858, 0.7037], ["O", 0.9832, 0.5201, 0.9452], ["O", 0.5944, 0.8211, 0.7321], ["O", 0.1429, 0.0548, 0.7424], ["O", 0.5137, 0.3586, 0.7437], ["O", 0.7458, 0.7275, 0.8479], ["O", 0.2792, 0.2465, 0.9143], ["O", 0.7828, 0.8062, 0.9191], ["Si", 0.3814, 0.3136, 0.5015], ["O", 0.9429, 0.0663, 0.7105], ["O", 0.4455, 0.9242, 0.6477], ["O", 0.2859, 0.2261, 0.4906], ["O", 0.1091, 0.3779, 0.5204], ["O", 0.1576, 0.8732, 0.6999], ["O", 0.6035, 0.063, 0.8488], ["Si", 0.0202, 0.3723, 0.7301], ["Si", 0.8628, 0.691, 0.8243], ["Si", 0.9766, 0.3996, 0.5168], ["O", 0.0447, 0.4502, 0.6938], ["Si", 0.0861, 0.8885, 0.5097], ["O", 0.9458, 0.6425, 0.673], ["O", 0.4467, 0.8792, 0.9663], ["Si", 0.8108, 0.085, 0.7042], ["O", 0.4908, 0.5714, 0.6175], ["O", 0.8432, 0.375, 0.9145], ["Sr", 0.3995, 0.8497, 0.5172], ["O", 0.4474, 0.9887, 0.5721], ["O", 0.7654, 0.9018, 0.5177], ["O", 0.4504, 0.7807, 0.5927], ["O", 0.0153, 0.2759, 0.5953], ["O", 0.6544, 0.1352, 0.9939], ["O", 0.9395, 0.9354, 0.8921], ["O", 0.503, 0.2564, 0.9538], ["Si", 0.5604, 0.6179, 0.5198], ["Si", 0.6188, 0.9489, 0.7332], ["O", 0.1114, 0.6326, 0.4561], ["O", 0.9769, 0.9643, 0.5176], ["O", 0.6167, 0.5605, 0.7444], ["O", 0.6002, 0.9942, 0.7758], ["O", 0.5179, 0.3949, 0.8159], ["Si", 0.5728, 0.3218, 0.7824], ["Si", 0.6694, 0.8223, 0.4993], ["Sr", 0.4236, 0.7478, 0.7712], ["Si", 0.6422, 0.081, 0.807], ["Sr", 0.1099, 0.1629, 0.5251], ["Si", 0.7108, 0.3555, 0.9137], ["O", 0.7047, 0.353, 0.7764], ["O", 0.9537, 0.775, 0.8419], ["O", 0.532, 0.6025, 0.4758], ["O", 0.2737, 0.5818, 0.902], ["Si", 0.2276, 0.1392, 0.9368], ["O", 0.122, 0.5725, 0.6392], ["Sr", 0.6808, 0.5247, 0.8317], ["O", 0.3725, 0.9177, 0.4546], ["Si", 0.034, 0.1282, 0.7374], ["Sr", 0.5834, 0.0911, 0.5257], ["O", 0.9148, 0.2003, 0.8453]]}, "structure_after_r2scan": {"lattice_angstrom": [[12.219, 0.0, 0.0], [0.0, 12.219, 0.0], [0.0, 0.0, 35.499]], "sites_fractional": [["In", 0.0162, 0.9978, 0.4281], ["In", 0.2296, 0.197, 0.4357], ["In", 0.0191, 0.4981, 0.4307], ["In", 0.2445, 0.8051, 0.4348], ["In", 0.5045, 0.9779, 0.433], ["In", 0.6875, 0.2072, 0.423], ["In", 0.453, 0.4891, 0.4344], ["In", 0.782, 0.7844, 0.4209], ["As", 0.1329, 0.3589, 0.3916], ["As", 0.3775, 0.1161, 0.3893], ["As", 0.123, 0.8774, 0.3797], ["As", 0.3525, 0.6341, 0.3924], ["As", 0.6068, 0.3838, 0.39], ["As", 0.865, 0.1216, 0.3893], ["As", 0.6247, 0.8733, 0.3829], ["As", 0.8785, 0.616, 0.3889], ["In", 0.9939, 0.2469, 0.3467], ["In", 0.2552, 0.0056, 0.3426], ["In", 0.9968, 0.7438, 0.3428], ["In", 0.2472, 0.4976, 0.3465], ["In", 0.492, 0.2486, 0.3453], ["In", 0.7519, 0.0024, 0.3427], ["In", 0.4916, 0.738, 0.3458], ["In", 0.7434, 0.4945, 0.3448], ["As", 0.125, 0.125, 0.3012], ["As", 0.375, 0.375, 0.3012], ["As", 0.125, 0.625, 0.3012], ["As", 0.375, 0.875, 0.3012], ["As", 0.625, 0.125, 0.3012], ["As", 0.875, 0.375, 0.3012], ["As", 0.625, 0.625, 0.3012], ["As", 0.875, 0.875, 0.3012], ["In", 0.0, 0.0, 0.2581], ["In", 0.25, 0.25, 0.2581], ["In", 0.0, 0.5, 0.2581], ["In", 0.25, 0.75, 0.2581], ["In", 0.5, 0.0, 0.2581], ["In", 0.75, 0.25, 0.2581], ["In", 0.5, 0.5, 0.2581], ["In", 0.75, 0.75, 0.2581], ["As", 0.125, 0.375, 0.2151], ["As", 0.375, 0.125, 0.2151], ["As", 0.125, 0.875, 0.2151], ["As", 0.375, 0.625, 0.2151], ["As", 0.625, 0.375, 0.2151], ["As", 0.875, 0.125, 0.2151], ["As", 0.625, 0.875, 0.2151], ["As", 0.875, 0.625, 0.2151], ["In", 0.0, 0.25, 0.1721], ["In", 0.25, 0.0, 0.1721], ["In", 0.0, 0.75, 0.1721], ["In", 0.25, 0.5, 0.1721], ["In", 0.5, 0.25, 0.1721], ["In", 0.75, 0.0, 0.1721], ["In", 0.5, 0.75, 0.1721], ["In", 0.75, 0.5, 0.1721], ["As", 0.125, 0.125, 0.1291], ["As", 0.375, 0.375, 0.1291], ["As", 0.125, 0.625, 0.1291], ["As", 0.375, 0.875, 0.1291], ["As", 0.625, 0.125, 0.1291], ["As", 0.875, 0.375, 0.1291], ["As", 0.625, 0.625, 0.1291], ["As", 0.875, 0.875, 0.1291], ["In", 0.0116, 0.9891, 0.0847], ["In", 0.251, 0.2492, 0.0878], ["In", 0.9969, 0.4997, 0.0863], ["In", 0.2424, 0.7616, 0.0845], ["In", 0.5073, 0.9963, 0.0854], ["In", 0.7517, 0.2462, 0.0839], ["In", 0.4999, 0.5011, 0.0873], ["In", 0.7551, 0.7482, 0.0862], ["As", 0.1332, 0.3847, 0.0458], ["As", 0.3858, 0.1343, 0.0451], ["As", 0.1133, 0.8592, 0.0345], ["As", 0.389, 0.6428, 0.0455], ["As", 0.6009, 0.3617, 0.044], ["As", 0.8939, 0.1246, 0.0423], ["As", 0.6397, 0.8718, 0.0417], ["As", 0.879, 0.6239, 0.0399], ["In", 0.042, 0.2357, 0.0039], ["In", 0.2468, 0.0119, 0.0112], ["In", 0.9971, 0.6314, 0.9776], ["In", 0.2568, 0.5258, 0.0066], ["In", 0.4345, 0.2985, 0.9981], ["In", 0.77, 0.9967, 0.0013], ["In", 0.5235, 0.7426, 0.9986], ["In", 0.7351, 0.4895, 0.0105], ["O", 0.8715, 0.5261, 0.8322], ["Sr", 0.1735, 0.4004, 0.9257], ["O", 0.4665, 0.5465, 0.932], ["O", 0.0745, 0.3669, 0.7679], ["O", 0.883, 0.3395, 0.7371], ["O", 0.5914, 0.7278, 0.5285], ["O", 0.363, 0.5164, 0.7948], ["O", 0.0017, 0.2808, 0.949], ["Sr", 0.3745, 0.1672, 0.5958], ["O", 0.8412, 0.0828, 0.5775], ["O", 0.3353, 0.3447, 0.8518], ["Si", 0.9211, 0.3492, 0.5963], ["Si", 0.2486, 0.2423, 0.8627], ["O", 0.1222, 0.8504, 0.8559], ["O", 0.4215, 0.8139, 0.8265], ["O", 0.9653, 0.1218, 0.7755], ["O", 0.3135, 0.3841, 0.5323], ["Si", 0.8505, 0.9514, 0.4959], ["O", 0.2761, 0.8605, 0.76], ["Si", 0.9934, 0.859, 0.8489], ["O", 0.6259, 0.6061, 0.9768], ["O", 0.8184, 0.0805, 0.4911], ["Si", 0.2204, 0.5117, 0.6207], ["Si", 0.2169, 0.9196, 0.7249], ["O", 0.2701, 0.8729, 0.6015], ["O", 0.6906, 0.1988, 0.9262], ["O", 0.6294, 0.1613, 0.5931], ["Si", 0.9954, 0.5056, 0.6629], ["O", 0.3216, 0.0245, 0.9491], ["O", 0.6489, 0.4191, 0.9417], ["Sr", 0.7509, 0.6635, 0.7219], ["O", 0.6567, 0.5992, 0.9014], ["Si", 0.5754, 0.4283, 0.7199], ["Sr", 0.9702, 0.0859, 0.6283], ["Si", 0.4019, 0.4363, 0.8263], ["O", 0.8312, 0.6729, 0.7784], ["Sr", 0.9793, 0.3498, 0.8242], ["Si", 0.8962, 0.0715, 0.8113], ["O", 0.9331, 0.2536, 0.51], ["O", 0.7954, 0.2948, 0.601], ["O", 0.0604, 0.9157, 0.607], ["O", 0.7847, 0.0823, 0.6593], ["Si", 0.5978, 0.542, 0.9373], ["Si", 0.1518, 0.6552, 0.4964], ["O", 0.5337, 0.9949, 0.7048], ["Sr", 0.1794, 0.7307, 0.9083], ["O", 0.0648, 0.7379, 0.5181], ["O", 0.7291, 0.2235, 0.536], ["O", 0.4828, 0.3322, 0.6247], ["O", 0.1256, 0.0496, 0.9132], ["Si", 0.4127, 0.6304, 0.5902], ["O", 0.5366, 0.0366, 0.9302], ["O", 0.3126, 0.9871, 0.7016], ["O", 0.9329, 0.439, 0.6294], ["Si", 0.8106, 0.2108, 0.5001], ["O", 0.9158, 0.4214, 0.5561], ["Si", 0.8847, 0.8433, 0.9262], ["O", 0.2958, 0.1378, 0.8417], ["O", 0.7192, 0.7201, 0.4704], ["O", 0.1785, 0.5588, 0.5263], ["O", 0.3148, 0.3938, 0.9768], ["O", 0.0898, 0.1249, 0.4557], ["O", 0.0473, 0.211, 0.7147], ["O", 0.5682, 0.8919, 0.485], ["O", 0.3095, 0.4506, 0.6473], ["Sr", 0.5004, 0.1831, 0.8666], ["O", 0.5907, 0.1094, 0.4556], ["O", 0.4388, 0.5947, 0.5468], ["O", 0.7372, 0.947, 0.7179], ["O", 0.1626, 0.6175, 0.9702], ["Sr", 0.6089, 0.187, 0.662], ["O", 0.7616, 0.2898, 0.4683], ["O", 0.1293, 0.2947, 0.8649], ["Si", 0.4035, 0.8817, 0.6044], ["O", 0.1957, 0.0791, 0.5862], ["O", 0.7533, 0.1652, 0.7249], ["O", 0.284, 0.6159, 0.6015], ["O", 0.5664, 0.1595, 0.7917], ["O", 0.4131, 0.3545, 0.4658], ["Si", 0.593, 0.1421, 0.9521], ["O", 0.9806, 0.7612, 0.9404], ["Si", 0.4572, 0.809, 0.8691], ["Si", 0.4323, 0.9547, 0.9348], ["O", 0.8477, 0.3824, 0.9873], ["Sr", 0.0618, 0.7601, 0.651], ["Sr", 0.2633, 0.9511, 0.8205], ["O", 0.4609, 0.5135, 0.8599], ["O", 0.8548, 0.9462, 0.9535], ["O", 0.1672, 0.9215, 0.539], ["O", 0.7689, 0.0575, 0.7986], ["Si", 0.7622, 0.2945, 0.735], ["Sr", 0.942, 0.11, 0.9073], ["O", 0.4298, 0.1115, 0.6555], ["Sr", 0.7382, 0.5032, 0.4729], ["O", 0.4033, 0.914, 0.8922], ["O", 0.1106, 0.8897, 0.4673], ["O", 0.8715, 0.9057, 0.4531], ["Si", 0.4431, 0.4429, 0.644], ["O", 0.6433, 0.5141, 0.5324], ["Sr", 0.5932, 0.3603, 0.5688], ["O", 0.179, 0.1469, 0.978], ["Si", 0.6928, 0.7207, 0.8854], ["O", 0.1815, 0.4329, 0.5865], ["O", 0.4653, 0.2395, 0.5314], ["O", 0.5004, 0.4632, 0.6843], ["Si", 0.9128, 0.3827, 0.948], ["O", 0.2632, 0.7211, 0.4876], ["Si", 0.7556, 0.177, 0.581], ["O", 0.3931, 0.7071, 0.8903], ["Si", 0.1967, 0.4371, 0.5412], ["Si", 0.3934, 0.5737, 0.894], ["Si", 0.1703, 0.9498, 0.5858], ["O", 0.9358, 0.459, 0.4824], ["O", 0.9546, 0.9519, 0.8188], ["O", 0.6487, 0.3377, 0.8715], ["O", 0.5848, 0.7949, 0.8809], ["Si", 0.4235, 0.9993, 0.6782], ["O", 0.6872, 0.3612, 0.7034], ["O", 0.9807, 0.4946, 0.9412], ["O", 0.5871, 0.7876, 0.7288], ["O", 0.134, 0.0204, 0.7417], ["O", 0.5142, 0.3212, 0.74], ["O", 0.7422, 0.6921, 0.8448], ["O", 0.2737, 0.214, 0.9104], ["O", 0.774, 0.774, 0.9161], ["Si", 0.3738, 0.2935, 0.5039], ["O", 0.934, 0.0332, 0.7093], ["O", 0.4381, 0.8988, 0.6476], ["O", 0.2797, 0.2047, 0.4926], ["O", 0.1023, 0.3623, 0.5211], ["O", 0.1488, 0.8447, 0.6972], ["O", 0.5982, 0.03, 0.8469], ["Si", 0.0189, 0.3368, 0.7299], ["Si", 0.8586, 0.6539, 0.8213], ["Si", 0.97, 0.3816, 0.517], ["O", 0.036, 0.4177, 0.6938], ["Si", 0.0769, 0.8685, 0.5103], ["O", 0.9308, 0.612, 0.6758], ["O", 0.4469, 0.8551, 0.9637], ["Si", 0.8024, 0.0543, 0.7025], ["O", 0.4819, 0.5469, 0.6169], ["O", 0.8342, 0.3519, 0.912], ["Sr", 0.392, 0.8372, 0.5169], ["O", 0.444, 0.9672, 0.5725], ["O", 0.754, 0.8848, 0.5175], ["O", 0.4448, 0.7577, 0.5927], ["O", 0.0088, 0.2545, 0.5937], ["O", 0.6434, 0.1046, 0.9913], ["O", 0.9287, 0.9019, 0.8877], ["O", 0.4969, 0.2315, 0.9508], ["Si", 0.5508, 0.6, 0.5207], ["Si", 0.6109, 0.9153, 0.7314], ["O", 0.1069, 0.6171, 0.4562], ["O", 0.9659, 0.9413, 0.5185], ["O", 0.6096, 0.5276, 0.7458], ["O", 0.5952, 0.9557, 0.7746], ["O", 0.5102, 0.3582, 0.8125], ["Si", 0.5679, 0.2849, 0.7799], ["Si", 0.6588, 0.8047, 0.4987], ["Sr", 0.4149, 0.7098, 0.7686], ["Si", 0.6368, 0.045, 0.8051], ["Sr", 0.1031, 0.1459, 0.5271], ["Si", 0.7024, 0.3271, 0.9115], ["O", 0.6998, 0.3184, 0.7759], ["O", 0.9505, 0.7364, 0.8392], ["O", 0.5273, 0.5822, 0.4765], ["O", 0.2671, 0.5471, 0.8976], ["Si", 0.2198, 0.1108, 0.9343], ["O", 0.1143, 0.5542, 0.6436], ["Sr", 0.6727, 0.4904, 0.8284], ["O", 0.3632, 0.9102, 0.454], ["Si", 0.026, 0.0942, 0.7361], ["Sr", 0.5814, 0.071, 0.5259], ["O", 0.9087, 0.1578, 0.8446]]}, "definitions": "The barrier for holes is the channel's valence edge less the insulator's, and that for electrons is the insulator's conduction edge less the channel's. By our own rule, the glass's valence edge passes over one filled level for every 20 anions, which in oxides usually puts it 0.2 to 0.7 eV under the highest, and with nitrogen can put it further. Its conduction edge passes over up to as many empty levels that are spread over fewer than ten atoms.", "run_times": ["r²SCAN and HSE06 on the channel's crystal in our DFT code (8 atoms): 52 s on 16 vCPUs (AMD EPYC).", "melt, quench and vibrations of the glass with PET-MAD, 6 runs (108 atoms): 1,005 to 2,732 s each on 4 vCPUs (AMD EPYC, Intel Xeon).", "r²SCAN relaxation of the glass in our DFT code, 6 runs (108 atoms): 101 to 425 s each on 16 vCPUs (AMD EPYC, Intel Xeon).", "levels of the glass in our DFT code, once with HSE06 and twice with dielectric-dependent PBE0, 6 runs (108 atoms): 180 to 678 s each on 16 vCPUs (AMD EPYC, Intel Xeon).", "melt and quench of the insulator on the channel with PET-MAD, 10 runs (262 atoms): 1,154 to 1,690 s each on 16 vCPUs (AMD EPYC).", "r²SCAN relaxation of the stack in our DFT code, 10 runs (262 atoms): 477 to 724 s each on 16 vCPUs (Intel Xeon)."]}